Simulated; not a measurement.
{"material": "amorphous Sn₀.₉Si₀.₁O₂ on 4H-SiC", "family": "amorphous insulators on GaN and silicon carbide", "design": {"channel": "4H-SiC", "host": "Sn", "guest": "Si", "share": 0.1, "nitrogen": 0}, "what": "one periodic stack of amorphous Sn₀.₉Si₀.₁O₂ and 4H-SiC(0001), with two interfaces", "formula": "Sn31C120H24O80Si123", "method": "Quenched from the melt with the learned potential PET-MAD, and partly relaxed in r²SCAN with the channel's inner planes held. The barriers use this stack's line-up, HSE06 edges for the channel, and dielectric-dependent PBE0 edges for the vibrating glass. The channel is two mirrored halves, whose backs are capped with hydrogen and face each other across a gap.", "check_against_measurements": {"summary": "Barriers for holes were compared with 18 photoemission values from three groups, mostly of simple oxides on GaN. A change of insulator within one group's values was 0.63 eV off, against 1.03 eV for predicting no change, but among the metal oxides alone it was hardly better than predicting no change. Barriers for electrons failed the same check (1.6 eV off, no better than no change), and oxynitrides, the interface's own dipole and the other properties are unchecked.", "properties": {"barrier for holes": {"bar": "missed, with an error in a change of 0.63 eV, where 0.5 was allowed and predicting no change gives 1.03", "least_change_taken_as_resolved": "0.65 eV"}}, "failed": {"barrier for electrons": "an error in a change of 1.63 eV, against a bar of 0.50 and 1.60 for predicting no change"}}, "known_limit": "Against 12 measured cases on GaN and SiC, ten of this method's conduction edges were within about 0.8 eV, as often high as low. MgO's was about 3 eV too low, and that of an oxide of Al and Ti 1.5 eV too high. So a change in the barrier for electrons between insulators was no better than predicting none.", "caveats": ["By our own rule, a cell is partly crystallised if its cations' strongest Bragg peak is over half a perfect crystal's. Glassy ones have 0.15 to 0.4 of it, and some lie between.", "The hybrid's gaps of these glasses can miss those of real films by about 2 eV either way. Silica's is 9.9 eV against a measured 8.9 (Afanas'ev and Stesmans, 2000), and MgO's barriers on GaN are 2.3 eV for holes and 0.1 for electrons, against a measured 1.2 and 2.8 (Supardan and colleagues, 2019)."], "quench_ps": 13.8, "partly_crystallised": false, "strongest_bragg_peak_of_the_cations": 0.267, "barriers_ev": {"electrons": -2.45, "holes": 2.784}, "r2scan_gap_at_one_k_point_ev": 0.744, "largest_force_left_ev_angstrom": 0.065, "structure_from_learned_potential": {"lattice_angstrom": [[9.228, 5.328, 0.0], [-9.228, 5.328, 0.0], [0.0, 0.0, 45.677]], "sites_fractional": [["Si", 0.0015, 0.5033, 0.5984], ["Si", 0.1676, 0.8354, 0.6008], ["Si", 0.9987, 0.0025, 0.599], ["Si", 0.1675, 0.3345, 0.5996], ["Si", 0.333, 0.6669, 0.6015], ["Si", 0.3315, 0.1674, 0.5998], ["Si", 0.4964, 0.5035, 0.603], ["Si", 0.668, 0.838, 0.6014], ["Si", 0.5018, 0.0039, 0.5998], ["Si", 0.6728, 0.3423, 0.6014], ["Si", 0.8348, 0.6705, 0.5988], ["Si", 0.8337, 0.1701, 0.5998], ["C", 0.1687, 0.6699, 0.5863], ["C", 0.3338, 0.0018, 0.5861], ["C", 0.1666, 0.1684, 0.5855], ["C", 0.3328, 0.5014, 0.5863], ["C", 0.5002, 0.835, 0.587], ["C", 0.5016, 0.3372, 0.5883], ["C", 0.6655, 0.6691, 0.5876], ["C", 0.8322, 0.0024, 0.5858], ["C", 0.6679, 0.1726, 0.5866], ["C", 0.8346, 0.5036, 0.5847], ["C", 0.0016, 0.8365, 0.5861], ["C", 0.0013, 0.3355, 0.5861], ["Si", 0.1674, 0.6675, 0.5452], ["Si", 0.3332, 0.0, 0.545], ["Si", 0.1667, 0.167, 0.5447], ["Si", 0.3335, 0.5004, 0.5453], ["Si", 0.4999, 0.8332, 0.5456], ["Si", 0.5006, 0.3344, 0.546], ["Si", 0.6658, 0.6669, 0.5457], ["Si", 0.8326, 0.0, 0.5449], ["Si", 0.6668, 0.1681, 0.5452], ["Si", 0.8331, 0.5002, 0.5444], ["Si", 0.0005, 0.8337, 0.5449], ["Si", 0.0003, 0.3336, 0.5449], ["C", 0.1667, 0.5, 0.5312], ["C", 0.3333, 0.8333, 0.5312], ["C", 0.1667, 1.0, 0.5312], ["C", 0.3333, 0.3333, 0.5312], ["C", 0.5, 0.6667, 0.5312], ["C", 0.5, 0.1667, 0.5312], ["C", 0.6667, 0.5, 0.5312], ["C", 0.8333, 0.8333, 0.5312], ["C", 0.6667, 1.0, 0.5312], ["C", 0.8333, 0.3333, 0.5312], ["C", 0.0, 0.6667, 0.5312], ["C", 0.0, 0.1667, 0.5312], ["Si", 0.1667, 0.5, 0.4897], ["Si", 0.3333, 0.8333, 0.4897], ["Si", 0.1667, 1.0, 0.4897], ["Si", 0.3333, 0.3333, 0.4897], ["Si", 0.5, 0.6667, 0.4897], ["Si", 0.5, 0.1667, 0.4897], ["Si", 0.6667, 0.5, 0.4897], ["Si", 0.8333, 0.8333, 0.4897], ["Si", 0.6667, 1.0, 0.4897], ["Si", 0.8333, 0.3333, 0.4897], ["Si", 0.0, 0.6667, 0.4897], ["Si", 0.0, 0.1667, 0.4897], ["C", 0.1667, 0.6667, 0.4759], ["C", 0.3333, 0.0, 0.4759], ["C", 0.1667, 0.1667, 0.4759], ["C", 0.3333, 0.5, 0.4759], ["C", 0.5, 0.8333, 0.4759], ["C", 0.5, 0.3333, 0.4759], ["C", 0.6667, 0.6667, 0.4759], ["C", 0.8333, 0.0, 0.4759], ["C", 0.6667, 0.1667, 0.4759], ["C", 0.8333, 0.5, 0.4759], ["C", 0.0, 0.8333, 0.4759], ["C", 0.0, 0.3333, 0.4759], ["Si", 0.1667, 0.6667, 0.4346], ["Si", 0.3333, 0.0, 0.4346], ["Si", 0.1667, 0.1667, 0.4346], ["Si", 0.3333, 0.5, 0.4346], ["Si", 0.5, 0.8333, 0.4346], ["Si", 0.5, 0.3333, 0.4346], ["Si", 0.6667, 0.6667, 0.4346], ["Si", 0.8333, 0.0, 0.4346], ["Si", 0.6667, 0.1667, 0.4346], ["Si", 0.8333, 0.5, 0.4346], ["Si", 0.0, 0.8333, 0.4346], ["Si", 0.0, 0.3333, 0.4346], ["C", 1.0, 0.5, 0.4209], ["C", 0.1667, 0.8333, 0.4209], ["C", 0.0, 0.0, 0.4209], ["C", 0.1667, 0.3333, 0.4209], ["C", 0.3333, 0.6667, 0.4209], ["C", 0.3333, 0.1667, 0.4209], ["C", 0.5, 0.5, 0.4209], ["C", 0.6667, 0.8333, 0.4209], ["C", 0.5, 1.0, 0.4209], ["C", 0.6667, 0.3333, 0.4209], ["C", 0.8333, 0.6667, 0.4209], ["C", 0.8333, 0.1667, 0.4209], ["Si", 1.0, 0.5, 0.3795], ["Si", 0.1667, 0.8333, 0.3795], ["Si", 0.0, 0.0, 0.3795], ["Si", 0.1667, 0.3333, 0.3795], ["Si", 0.3333, 0.6667, 0.3795], ["Si", 0.3333, 0.1667, 0.3795], ["Si", 0.5, 0.5, 0.3795], ["Si", 0.6667, 0.8333, 0.3795], ["Si", 0.5, 1.0, 0.3795], ["Si", 0.6667, 0.3333, 0.3795], ["Si", 0.8333, 0.6667, 0.3795], ["Si", 0.8333, 0.1667, 0.3795], ["C", 0.1667, 0.6667, 0.3657], ["C", 0.3333, 0.0, 0.3657], ["C", 0.1667, 0.1667, 0.3657], ["C", 0.3333, 0.5, 0.3657], ["C", 0.5, 0.8333, 0.3657], ["C", 0.5, 0.3333, 0.3657], ["C", 0.6667, 0.6667, 0.3657], ["C", 0.8333, 0.0, 0.3657], ["C", 0.6667, 0.1667, 0.3657], ["C", 0.8333, 0.5, 0.3657], ["C", 0.0, 0.8333, 0.3657], ["C", 0.0, 0.3333, 0.3657], ["H", 0.1667, 0.6667, 0.3422], ["H", 0.3333, 0.0, 0.3422], ["H", 0.1667, 0.1667, 0.3422], ["H", 0.3333, 0.5, 0.3422], ["H", 0.5, 0.8333, 0.3422], ["H", 0.5, 0.3333, 0.3422], ["H", 0.6667, 0.6667, 0.3422], ["H", 0.8333, 0.0, 0.3422], ["H", 0.6667, 0.1667, 0.3422], ["H", 0.8333, 0.5, 0.3422], ["H", 0.0, 0.8333, 0.3422], ["H", 0.0, 0.3333, 0.3422], ["Si", 0.0009, 0.5031, 0.0002], ["Si", 0.1696, 0.8356, 0.0017], ["Si", 0.001, 0.0, 0.002], ["Si", 0.1652, 0.3356, 0.9988], ["Si", 0.3319, 0.6642, 0.9979], ["Si", 0.3313, 0.1664, 0.9986], ["Si", 0.5052, 0.5026, 0.9975], ["Si", 0.6668, 0.8329, 0.0003], ["Si", 0.4999, 0.9998, 0.999], ["Si", 0.6678, 0.3294, 0.9979], ["Si", 0.8324, 0.6687, 0.0011], ["Si", 0.8317, 0.1663, 0.0006], ["C", 0.1682, 0.6671, 0.0142], ["C", 0.3355, 0.0029, 0.0139], ["C", 0.167, 0.1691, 0.0136], ["C", 0.3358, 0.4998, 0.0124], ["C", 0.4983, 0.8318, 0.0127], ["C", 0.5013, 0.3333, 0.0118], ["C", 0.6665, 0.667, 0.0142], ["C", 0.8335, 0.0006, 0.0143], ["C", 0.6661, 0.1655, 0.014], ["C", 0.8319, 0.4999, 0.0131], ["C", 0.0002, 0.8331, 0.0149], ["C", 0.9985, 0.3345, 0.0136], ["Si", 0.1674, 0.6666, 0.055], ["Si", 0.3342, 0.0009, 0.0549], ["Si", 0.1673, 0.1677, 0.0549], ["Si", 0.3342, 0.5, 0.0541], ["Si", 0.4991, 0.8327, 0.0544], ["Si", 0.5002, 0.3334, 0.0539], ["Si", 0.6661, 0.6663, 0.0551], ["Si", 0.8331, 0.0002, 0.0553], ["Si", 0.6663, 0.1666, 0.0549], ["Si", 0.8327, 0.4995, 0.0547], ["Si", 0.9998, 0.833, 0.0556], ["Si", 0.9998, 0.3337, 0.0549], ["C", 0.1667, 0.5, 0.0688], ["C", 0.3333, 0.8333, 0.0688], ["C", 0.1667, 1.0, 0.0688], ["C", 0.3333, 0.3333, 0.0688], ["C", 0.5, 0.6667, 0.0688], ["C", 0.5, 0.1667, 0.0688], ["C", 0.6667, 0.5, 0.0688], ["C", 0.8333, 0.8333, 0.0688], ["C", 0.6667, 1.0, 0.0688], ["C", 0.8333, 0.3333, 0.0688], ["C", 0.0, 0.6667, 0.0688], ["C", 0.0, 0.1667, 0.0688], ["Si", 0.1667, 0.5, 0.1102], ["Si", 0.3333, 0.8333, 0.1102], ["Si", 0.1667, 1.0, 0.1102], ["Si", 0.3333, 0.3333, 0.1102], ["Si", 0.5, 0.6667, 0.1102], ["Si", 0.5, 0.1667, 0.1102], ["Si", 0.6667, 0.5, 0.1102], ["Si", 0.8333, 0.8333, 0.1102], ["Si", 0.6667, 1.0, 0.1102], ["Si", 0.8333, 0.3333, 0.1102], ["Si", 0.0, 0.6667, 0.1102], ["Si", 0.0, 0.1667, 0.1102], ["C", 0.1667, 0.6667, 0.1241], ["C", 0.3333, 0.0, 0.1241], ["C", 0.1667, 0.1667, 0.1241], ["C", 0.3333, 0.5, 0.1241], ["C", 0.5, 0.8333, 0.1241], ["C", 0.5, 0.3333, 0.1241], ["C", 0.6667, 0.6667, 0.1241], ["C", 0.8333, 0.0, 0.1241], ["C", 0.6667, 0.1667, 0.1241], ["C", 0.8333, 0.5, 0.1241], ["C", 0.0, 0.8333, 0.1241], ["C", 0.0, 0.3333, 0.1241], ["Si", 0.1667, 0.6667, 0.1654], ["Si", 0.3333, 0.0, 0.1654], ["Si", 0.1667, 0.1667, 0.1654], ["Si", 0.3333, 0.5, 0.1654], ["Si", 0.5, 0.8333, 0.1654], ["Si", 0.5, 0.3333, 0.1654], ["Si", 0.6667, 0.6667, 0.1654], ["Si", 0.8333, 0.0, 0.1654], ["Si", 0.6667, 0.1667, 0.1654], ["Si", 0.8333, 0.5, 0.1654], ["Si", 0.0, 0.8333, 0.1654], ["Si", 0.0, 0.3333, 0.1654], ["C", 1.0, 0.5, 0.179], ["C", 0.1667, 0.8333, 0.179], ["C", 0.0, 0.0, 0.179], ["C", 0.1667, 0.3333, 0.179], ["C", 0.3333, 0.6667, 0.179], ["C", 0.3333, 0.1667, 0.179], ["C", 0.5, 0.5, 0.179], ["C", 0.6667, 0.8333, 0.179], ["C", 0.5, 1.0, 0.179], ["C", 0.6667, 0.3333, 0.179], ["C", 0.8333, 0.6667, 0.179], ["C", 0.8333, 0.1667, 0.179], ["Si", 1.0, 0.5, 0.2205], ["Si", 0.1667, 0.8333, 0.2205], ["Si", 0.0, 0.0, 0.2205], ["Si", 0.1667, 0.3333, 0.2205], ["Si", 0.3333, 0.6667, 0.2205], ["Si", 0.3333, 0.1667, 0.2205], ["Si", 0.5, 0.5, 0.2205], ["Si", 0.6667, 0.8333, 0.2205], ["Si", 0.5, 1.0, 0.2205], ["Si", 0.6667, 0.3333, 0.2205], ["Si", 0.8333, 0.6667, 0.2205], ["Si", 0.8333, 0.1667, 0.2205], ["C", 0.1667, 0.6667, 0.2343], ["C", 0.3333, 0.0, 0.2343], ["C", 0.1667, 0.1667, 0.2343], ["C", 0.3333, 0.5, 0.2343], ["C", 0.5, 0.8333, 0.2343], ["C", 0.5, 0.3333, 0.2343], ["C", 0.6667, 0.6667, 0.2343], ["C", 0.8333, 0.0, 0.2343], ["C", 0.6667, 0.1667, 0.2343], ["C", 0.8333, 0.5, 0.2343], ["C", 0.0, 0.8333, 0.2343], ["C", 0.0, 0.3333, 0.2343], ["H", 0.1667, 0.6667, 0.2577], ["H", 0.3333, 0.0, 0.2577], ["H", 0.1667, 0.1667, 0.2577], ["H", 0.3333, 0.5, 0.2577], ["H", 0.5, 0.8333, 0.2577], ["H", 0.5, 0.3333, 0.2577], ["H", 0.6667, 0.6667, 0.2577], ["H", 0.8333, 0.0, 0.2577], ["H", 0.6667, 0.1667, 0.2577], ["H", 0.8333, 0.5, 0.2577], ["H", 0.0, 0.8333, 0.2577], ["H", 0.0, 0.3333, 0.2577], ["O", 0.5595, 0.5188, 0.8953], ["Sn", 0.1735, 0.054, 0.933], ["O", 0.832, 0.5643, 0.9155], ["O", 0.2929, 0.8397, 0.6895], ["Sn", 0.4131, 0.5474, 0.8739], ["O", 0.0096, 0.5183, 0.9643], ["O", 0.526, 0.5157, 0.962], ["Sn", 0.1036, 0.0291, 0.7649], ["O", 0.6733, 0.8474, 0.6372], ["O", 0.0054, 0.3546, 0.8034], ["O", 0.9326, 0.1094, 0.8589], ["O", 0.8076, 0.2919, 0.6979], ["Sn", 0.4385, 0.5873, 0.7505], ["O", 0.3021, 0.6755, 0.8193], ["Sn", 0.7808, 0.9192, 0.8739], ["O", 0.7629, 0.1599, 0.7639], ["O", 0.7693, 0.3777, 0.8601], ["Sn", 0.0807, 0.7951, 0.695], ["O", 0.7748, 0.8188, 0.9125], ["O", 0.9877, 0.507, 0.6339], ["O", 0.0501, 0.6533, 0.8562], ["O", 0.2563, 0.417, 0.9073], ["Sn", 0.4389, 0.8159, 0.7143], ["Sn", 0.8364, 0.9921, 0.9408], ["O", 0.3017, 0.6664, 0.7503], ["O", 0.2129, 0.3628, 0.8519], ["O", 0.7258, 0.0419, 0.9115], ["Sn", 0.6169, 0.3963, 0.8411], ["O", 0.7058, 0.3788, 0.6374], ["O", 0.4736, 0.157, 0.6899], ["O", 0.5364, 0.2471, 0.7422], ["Sn", 0.1698, 0.4987, 0.9365], ["O", 0.3024, 0.3154, 0.6826], ["O", 0.9543, 0.8399, 0.7871], ["O", 0.1934, 0.1786, 0.7351], ["O", 0.5813, 0.8045, 0.7456], ["Sn", 0.1737, 0.5708, 0.7861], ["O", 0.0375, 0.6445, 0.792], ["O", 0.4495, 0.1915, 0.8509], ["O", 0.9475, 0.093, 0.6872], ["O", 0.846, 0.6615, 0.6345], ["Si", 0.4152, 0.1149, 0.884], ["O", 0.4989, 0.9962, 0.8089], ["O", 0.1424, 0.4586, 0.6855], ["O", 0.0037, 0.1504, 0.7781], ["O", 0.7939, 0.5073, 0.7476], ["O", 0.8199, 0.1526, 0.9642], ["Sn", 0.2819, 0.7799, 0.8539], ["Sn", 0.3755, 0.2414, 0.7153], ["O", 0.0269, 0.112, 0.9176], ["Sn", 0.9557, 0.6947, 0.7578], ["O", 0.2895, 0.1435, 0.8971], ["Sn", 0.3263, 0.5094, 0.6644], ["Sn", 0.9873, 0.7535, 0.8263], ["O", 0.1714, 0.3283, 0.6357], ["O", 0.4832, 0.508, 0.6382], ["O", 0.1504, 0.3388, 0.9636], ["O", 0.1112, 0.6258, 0.9134], ["Sn", 0.3481, 0.0067, 0.6589], ["O", 0.8343, 0.1765, 0.6351], ["Sn", 0.599, 0.9529, 0.7776], ["Si", 0.8572, 0.5254, 0.6478], ["O", 0.2052, 0.8983, 0.831], ["Sn", 0.3643, 0.0727, 0.8072], ["O", 0.4936, 0.9854, 0.742], ["Sn", 0.077, 0.258, 0.886], ["Sn", 0.0143, 0.6995, 0.9403], ["O", 0.3134, 0.1535, 0.6356], ["Sn", 0.6746, 0.6106, 0.9305], ["Sn", 0.9308, 0.5002, 0.8861], ["O", 0.7698, 0.5811, 0.8167], ["O", 0.9908, 0.0057, 0.6344], ["O", 0.9189, 0.5846, 0.6813], ["O", 0.5874, 0.5974, 0.7805], ["O", 0.0732, 0.6562, 0.727], ["O", 0.973, 0.3526, 0.9042], ["O", 0.3212, 0.1631, 0.9631], ["O", 0.1764, 0.8431, 0.6365], ["O", 0.9998, 0.8565, 0.7298], ["Sn", 0.6086, 0.4267, 0.7673], ["O", 0.2772, 0.4514, 0.7826], ["O", 0.6797, 0.8332, 0.9649], ["Sn", 0.995, 0.456, 0.709], ["O", 0.3208, 0.6537, 0.9625], ["O", 0.2603, 0.9816, 0.7695], ["O", 0.213, 0.1423, 0.805], ["O", 0.5058, 0.5056, 0.8379], ["O", 0.8366, 0.6775, 0.9647], ["Sn", 0.6306, 0.1587, 0.718], ["O", 0.434, 0.6354, 0.7007], ["O", 0.5933, 0.7693, 0.8573], ["O", 0.3762, 0.949, 0.8804], ["O", 0.5573, 0.1999, 0.905], ["O", 0.5414, 0.2954, 0.8015], ["O", 0.1689, 0.8448, 0.9664], ["O", 0.1776, 0.0055, 0.6827], ["O", 0.6179, 0.9863, 0.6923], ["O", 0.5024, 0.0024, 0.9635], ["O", 0.8564, 0.8141, 0.8467], ["Si", 0.9342, 0.2556, 0.7722], ["O", 0.327, 0.6573, 0.6368], ["Sn", 0.6461, 0.1488, 0.9366], ["Sn", 0.1253, 0.1522, 0.6633], ["Sn", 0.773, 0.0176, 0.6632], ["O", 0.999, 0.9964, 0.966], ["O", 0.481, 0.4418, 0.7344], ["O", 0.7105, 0.8968, 0.8028], ["O", 0.5065, 0.0132, 0.6355], ["Sn", 0.6662, 0.7091, 0.8199], ["O", 0.016, 0.3937, 0.75], ["Sn", 0.1595, 0.2898, 0.8113], ["O", 0.6782, 0.3185, 0.9624], ["O", 0.3225, 0.6624, 0.8811], ["O", 0.0584, 0.8652, 0.9151]]}, "structure_after_r2scan": {"lattice_angstrom": [[9.228, 5.328, 0.0], [-9.228, 5.328, 0.0], [0.0, 0.0, 45.677]], "sites_fractional": [["Si", 0.0011, 0.5025, 0.5983], ["Si", 0.1665, 0.8338, 0.6006], ["Si", 0.9972, 0.001, 0.5987], ["Si", 0.1669, 0.3339, 0.5993], ["Si", 0.3323, 0.6662, 0.6013], ["Si", 0.3306, 0.1665, 0.5996], ["Si", 0.4964, 0.5025, 0.6026], ["Si", 0.667, 0.8362, 0.6011], ["Si", 0.5018, 0.0032, 0.5996], ["Si", 0.6722, 0.3413, 0.6013], ["Si", 0.8343, 0.6698, 0.5987], ["Si", 0.8331, 0.1695, 0.5996], ["C", 0.1681, 0.669, 0.5864], ["C", 0.3333, 0.0012, 0.5863], ["C", 0.1658, 0.1674, 0.5857], ["C", 0.3325, 0.5009, 0.5864], ["C", 0.4996, 0.8343, 0.5872], ["C", 0.5007, 0.3358, 0.5886], ["C", 0.6652, 0.6679, 0.5876], ["C", 0.8314, 0.0014, 0.5858], ["C", 0.6675, 0.1718, 0.5867], ["C", 0.8341, 0.503, 0.5849], ["C", 0.0009, 0.8357, 0.5862], ["C", 0.0008, 0.335, 0.5862], ["Si", 0.1673, 0.6673, 0.545], ["Si", 0.3332, 0.9999, 0.5449], ["Si", 0.1666, 0.1668, 0.5446], ["Si", 0.3333, 0.5003, 0.5452], ["Si", 0.4998, 0.8331, 0.5454], ["Si", 0.5005, 0.334, 0.5458], ["Si", 0.6658, 0.6667, 0.5455], ["Si", 0.8324, 0.9999, 0.5448], ["Si", 0.6668, 0.168, 0.5451], ["Si", 0.833, 0.5001, 0.5443], ["Si", 0.0004, 0.8336, 0.5448], ["Si", 0.0003, 0.3335, 0.5448], ["C", 0.1667, 0.5, 0.5312], ["C", 0.3333, 0.8333, 0.5312], ["C", 0.1667, 1.0, 0.5312], ["C", 0.3333, 0.3333, 0.5312], ["C", 0.5, 0.6667, 0.5312], ["C", 0.5, 0.1667, 0.5312], ["C", 0.6667, 0.5, 0.5312], ["C", 0.8333, 0.8333, 0.5312], ["C", 0.6667, 1.0, 0.5312], ["C", 0.8333, 0.3333, 0.5312], ["C", 0.0, 0.6667, 0.5312], ["C", 0.0, 0.1667, 0.5312], ["Si", 0.1667, 0.5, 0.4897], ["Si", 0.3333, 0.8333, 0.4897], ["Si", 0.1667, 1.0, 0.4897], ["Si", 0.3333, 0.3333, 0.4897], ["Si", 0.5, 0.6667, 0.4897], ["Si", 0.5, 0.1667, 0.4897], ["Si", 0.6667, 0.5, 0.4897], ["Si", 0.8333, 0.8333, 0.4897], ["Si", 0.6667, 1.0, 0.4897], ["Si", 0.8333, 0.3333, 0.4897], ["Si", 0.0, 0.6667, 0.4897], ["Si", 0.0, 0.1667, 0.4897], ["C", 0.1667, 0.6667, 0.4759], ["C", 0.3333, 0.0, 0.4759], ["C", 0.1667, 0.1667, 0.4759], ["C", 0.3333, 0.5, 0.4759], ["C", 0.5, 0.8333, 0.4759], ["C", 0.5, 0.3333, 0.4759], ["C", 0.6667, 0.6667, 0.4759], ["C", 0.8333, 0.0, 0.4759], ["C", 0.6667, 0.1667, 0.4759], ["C", 0.8333, 0.5, 0.4759], ["C", 0.0, 0.8333, 0.4759], ["C", 0.0, 0.3333, 0.4759], ["Si", 0.1667, 0.6667, 0.4346], ["Si", 0.3333, 0.0, 0.4346], ["Si", 0.1667, 0.1667, 0.4346], ["Si", 0.3333, 0.5, 0.4346], ["Si", 0.5, 0.8333, 0.4346], ["Si", 0.5, 0.3333, 0.4346], ["Si", 0.6667, 0.6667, 0.4346], ["Si", 0.8333, 0.0, 0.4346], ["Si", 0.6667, 0.1667, 0.4346], ["Si", 0.8333, 0.5, 0.4346], ["Si", 0.0, 0.8333, 0.4346], ["Si", 0.0, 0.3333, 0.4346], ["C", 1.0, 0.5, 0.4209], ["C", 0.1667, 0.8333, 0.4209], ["C", 0.0, 0.0, 0.4209], ["C", 0.1667, 0.3333, 0.4209], ["C", 0.3333, 0.6667, 0.4209], ["C", 0.3333, 0.1667, 0.4209], ["C", 0.5, 0.5, 0.4209], ["C", 0.6667, 0.8333, 0.4209], ["C", 0.5, 1.0, 0.4209], ["C", 0.6667, 0.3333, 0.4209], ["C", 0.8333, 0.6667, 0.4209], ["C", 0.8333, 0.1667, 0.4209], ["Si", 1.0, 0.5, 0.3795], ["Si", 0.1667, 0.8333, 0.3795], ["Si", 0.0, 0.0, 0.3795], ["Si", 0.1667, 0.3333, 0.3795], ["Si", 0.3333, 0.6667, 0.3795], ["Si", 0.3333, 0.1667, 0.3795], ["Si", 0.5, 0.5, 0.3795], ["Si", 0.6667, 0.8333, 0.3795], ["Si", 0.5, 1.0, 0.3795], ["Si", 0.6667, 0.3333, 0.3795], ["Si", 0.8333, 0.6667, 0.3795], ["Si", 0.8333, 0.1667, 0.3795], ["C", 0.1667, 0.6667, 0.3657], ["C", 0.3333, 0.0, 0.3657], ["C", 0.1667, 0.1667, 0.3657], ["C", 0.3333, 0.5, 0.3657], ["C", 0.5, 0.8333, 0.3657], ["C", 0.5, 0.3333, 0.3657], ["C", 0.6667, 0.6667, 0.3657], ["C", 0.8333, 0.0, 0.3657], ["C", 0.6667, 0.1667, 0.3657], ["C", 0.8333, 0.5, 0.3657], ["C", 0.0, 0.8333, 0.3657], ["C", 0.0, 0.3333, 0.3657], ["H", 0.1667, 0.6667, 0.3422], ["H", 0.3333, 0.0, 0.3422], ["H", 0.1667, 0.1667, 0.3422], ["H", 0.3333, 0.5, 0.3422], ["H", 0.5, 0.8333, 0.3422], ["H", 0.5, 0.3333, 0.3422], ["H", 0.6667, 0.6667, 0.3422], ["H", 0.8333, 0.0, 0.3422], ["H", 0.6667, 0.1667, 0.3422], ["H", 0.8333, 0.5, 0.3422], ["H", 0.0, 0.8333, 0.3422], ["H", 0.0, 0.3333, 0.3422], ["Si", 0.0001, 0.5, 0.0008], ["Si", 0.1689, 0.8333, 0.0016], ["Si", 0.0006, 0.9969, 0.0024], ["Si", 0.1644, 0.3316, 0.9993], ["Si", 0.3316, 0.6618, 0.9983], ["Si", 0.3306, 0.1635, 0.9988], ["Si", 0.5036, 0.499, 0.998], ["Si", 0.6656, 0.8298, 0.0007], ["Si", 0.4992, 0.997, 0.9991], ["Si", 0.6674, 0.327, 0.998], ["Si", 0.8318, 0.6654, 0.0014], ["Si", 0.8317, 0.1634, 0.0008], ["C", 0.1677, 0.6652, 0.014], ["C", 0.3348, 0.0001, 0.0137], ["C", 0.1664, 0.1661, 0.0137], ["C", 0.3348, 0.4971, 0.0124], ["C", 0.4976, 0.8296, 0.0127], ["C", 0.5008, 0.3305, 0.0117], ["C", 0.6657, 0.6641, 0.0141], ["C", 0.8332, 0.9981, 0.0143], ["C", 0.6659, 0.1631, 0.0137], ["C", 0.8313, 0.4971, 0.0131], ["C", 0.9998, 0.8302, 0.0148], ["C", 0.998, 0.3318, 0.0136], ["Si", 0.1673, 0.6664, 0.0551], ["Si", 0.3341, 0.0004, 0.0549], ["Si", 0.1672, 0.1672, 0.055], ["Si", 0.334, 0.4995, 0.0543], ["Si", 0.4989, 0.8323, 0.0546], ["Si", 0.5001, 0.3327, 0.0541], ["Si", 0.666, 0.6658, 0.0552], ["Si", 0.8331, 0.9998, 0.0555], ["Si", 0.6663, 0.1661, 0.0549], ["Si", 0.8325, 0.4991, 0.0549], ["Si", 0.9998, 0.8325, 0.0557], ["Si", 0.9995, 0.3331, 0.0551], ["C", 0.1667, 0.5, 0.0688], ["C", 0.3333, 0.8333, 0.0688], ["C", 0.1667, 1.0, 0.0688], ["C", 0.3333, 0.3333, 0.0688], ["C", 0.5, 0.6667, 0.0688], ["C", 0.5, 0.1667, 0.0688], ["C", 0.6667, 0.5, 0.0688], ["C", 0.8333, 0.8333, 0.0688], ["C", 0.6667, 1.0, 0.0688], ["C", 0.8333, 0.3333, 0.0688], ["C", 0.0, 0.6667, 0.0688], ["C", 0.0, 0.1667, 0.0688], ["Si", 0.1667, 0.5, 0.1102], ["Si", 0.3333, 0.8333, 0.1102], ["Si", 0.1667, 1.0, 0.1102], ["Si", 0.3333, 0.3333, 0.1102], ["Si", 0.5, 0.6667, 0.1102], ["Si", 0.5, 0.1667, 0.1102], ["Si", 0.6667, 0.5, 0.1102], ["Si", 0.8333, 0.8333, 0.1102], ["Si", 0.6667, 1.0, 0.1102], ["Si", 0.8333, 0.3333, 0.1102], ["Si", 0.0, 0.6667, 0.1102], ["Si", 0.0, 0.1667, 0.1102], ["C", 0.1667, 0.6667, 0.1241], ["C", 0.3333, 0.0, 0.1241], ["C", 0.1667, 0.1667, 0.1241], ["C", 0.3333, 0.5, 0.1241], ["C", 0.5, 0.8333, 0.1241], ["C", 0.5, 0.3333, 0.1241], ["C", 0.6667, 0.6667, 0.1241], ["C", 0.8333, 0.0, 0.1241], ["C", 0.6667, 0.1667, 0.1241], ["C", 0.8333, 0.5, 0.1241], ["C", 0.0, 0.8333, 0.1241], ["C", 0.0, 0.3333, 0.1241], ["Si", 0.1667, 0.6667, 0.1654], ["Si", 0.3333, 0.0, 0.1654], ["Si", 0.1667, 0.1667, 0.1654], ["Si", 0.3333, 0.5, 0.1654], ["Si", 0.5, 0.8333, 0.1654], ["Si", 0.5, 0.3333, 0.1654], ["Si", 0.6667, 0.6667, 0.1654], ["Si", 0.8333, 0.0, 0.1654], ["Si", 0.6667, 0.1667, 0.1654], ["Si", 0.8333, 0.5, 0.1654], ["Si", 0.0, 0.8333, 0.1654], ["Si", 0.0, 0.3333, 0.1654], ["C", 1.0, 0.5, 0.179], ["C", 0.1667, 0.8333, 0.179], ["C", 0.0, 0.0, 0.179], ["C", 0.1667, 0.3333, 0.179], ["C", 0.3333, 0.6667, 0.179], ["C", 0.3333, 0.1667, 0.179], ["C", 0.5, 0.5, 0.179], ["C", 0.6667, 0.8333, 0.179], ["C", 0.5, 1.0, 0.179], ["C", 0.6667, 0.3333, 0.179], ["C", 0.8333, 0.6667, 0.179], ["C", 0.8333, 0.1667, 0.179], ["Si", 1.0, 0.5, 0.2205], ["Si", 0.1667, 0.8333, 0.2205], ["Si", 0.0, 0.0, 0.2205], ["Si", 0.1667, 0.3333, 0.2205], ["Si", 0.3333, 0.6667, 0.2205], ["Si", 0.3333, 0.1667, 0.2205], ["Si", 0.5, 0.5, 0.2205], ["Si", 0.6667, 0.8333, 0.2205], ["Si", 0.5, 1.0, 0.2205], ["Si", 0.6667, 0.3333, 0.2205], ["Si", 0.8333, 0.6667, 0.2205], ["Si", 0.8333, 0.1667, 0.2205], ["C", 0.1667, 0.6667, 0.2343], ["C", 0.3333, 0.0, 0.2343], ["C", 0.1667, 0.1667, 0.2343], ["C", 0.3333, 0.5, 0.2343], ["C", 0.5, 0.8333, 0.2343], ["C", 0.5, 0.3333, 0.2343], ["C", 0.6667, 0.6667, 0.2343], ["C", 0.8333, 0.0, 0.2343], ["C", 0.6667, 0.1667, 0.2343], ["C", 0.8333, 0.5, 0.2343], ["C", 0.0, 0.8333, 0.2343], ["C", 0.0, 0.3333, 0.2343], ["H", 0.1667, 0.6667, 0.2577], ["H", 0.3333, 0.0, 0.2577], ["H", 0.1667, 0.1667, 0.2577], ["H", 0.3333, 0.5, 0.2577], ["H", 0.5, 0.8333, 0.2577], ["H", 0.5, 0.3333, 0.2577], ["H", 0.6667, 0.6667, 0.2577], ["H", 0.8333, 0.0, 0.2577], ["H", 0.6667, 0.1667, 0.2577], ["H", 0.8333, 0.5, 0.2577], ["H", 0.0, 0.8333, 0.2577], ["H", 0.0, 0.3333, 0.2577], ["O", 0.5551, 0.5041, 0.8963], ["Sn", 0.1719, 0.0363, 0.9342], ["O", 0.8288, 0.5503, 0.9155], ["O", 0.2969, 0.8384, 0.69], ["Sn", 0.4071, 0.5284, 0.8751], ["O", 0.0082, 0.5113, 0.9643], ["O", 0.5219, 0.5086, 0.9621], ["Sn", 0.1068, 0.0204, 0.7654], ["O", 0.6726, 0.8426, 0.6372], ["O", 0.0076, 0.3445, 0.8034], ["O", 0.9256, 0.094, 0.8593], ["O", 0.8073, 0.2903, 0.6987], ["Sn", 0.4405, 0.5819, 0.7505], ["O", 0.3003, 0.6643, 0.8196], ["Sn", 0.7761, 0.9063, 0.8759], ["O", 0.7661, 0.1503, 0.7642], ["O", 0.7695, 0.3688, 0.8591], ["Sn", 0.0842, 0.79, 0.6949], ["O", 0.7726, 0.8024, 0.9135], ["O", 0.9878, 0.5071, 0.634], ["O", 0.046, 0.6378, 0.8563], ["O", 0.2475, 0.4029, 0.9078], ["Sn", 0.447, 0.8125, 0.713], ["Sn", 0.8354, 0.9803, 0.9416], ["O", 0.3049, 0.661, 0.7511], ["O", 0.2074, 0.3465, 0.8526], ["O", 0.7245, 0.0254, 0.9114], ["Sn", 0.613, 0.383, 0.8415], ["O", 0.7059, 0.3781, 0.6376], ["O", 0.4741, 0.1525, 0.6895], ["O", 0.5388, 0.2417, 0.742], ["Sn", 0.1704, 0.4911, 0.9381], ["O", 0.3027, 0.3119, 0.6831], ["O", 0.9562, 0.8316, 0.7879], ["O", 0.2056, 0.1772, 0.7374], ["O", 0.5848, 0.7975, 0.7452], ["Sn", 0.1744, 0.5617, 0.7861], ["O", 0.0364, 0.6333, 0.7923], ["O", 0.4493, 0.1764, 0.8513], ["O", 0.953, 0.0929, 0.6869], ["O", 0.8461, 0.6611, 0.6347], ["Si", 0.4199, 0.0991, 0.8848], ["O", 0.4998, 0.9868, 0.8085], ["O", 0.1475, 0.4585, 0.6863], ["O", 0.0064, 0.1412, 0.7778], ["O", 0.7942, 0.5046, 0.7486], ["O", 0.8215, 0.1467, 0.9637], ["Sn", 0.2767, 0.7636, 0.8546], ["Sn", 0.3793, 0.2395, 0.7147], ["O", 0.0258, 0.0947, 0.9171], ["Sn", 0.9597, 0.6896, 0.7582], ["O", 0.2945, 0.1235, 0.8987], ["Sn", 0.3269, 0.5064, 0.6633], ["Sn", 0.9847, 0.7421, 0.8271], ["O", 0.1722, 0.3273, 0.6358], ["O", 0.4838, 0.5056, 0.6381], ["O", 0.1481, 0.33, 0.9639], ["O", 0.108, 0.6106, 0.9133], ["Sn", 0.3464, 0.002, 0.6582], ["O", 0.8338, 0.1749, 0.6352], ["Sn", 0.601, 0.9456, 0.7773], ["Si", 0.857, 0.5249, 0.6476], ["O", 0.2027, 0.8859, 0.8321], ["Sn", 0.3632, 0.0603, 0.8085], ["O", 0.496, 0.9783, 0.7414], ["Sn", 0.0675, 0.2427, 0.8867], ["Sn", 0.0126, 0.6873, 0.9407], ["O", 0.3091, 0.1491, 0.6359], ["Sn", 0.6727, 0.5947, 0.9316], ["Sn", 0.926, 0.4853, 0.8866], ["O", 0.7669, 0.5705, 0.8173], ["O", 0.9869, 0.0036, 0.6346], ["O", 0.92, 0.5831, 0.6815], ["O", 0.5826, 0.5867, 0.7815], ["O", 0.0749, 0.65, 0.7272], ["O", 0.9588, 0.3328, 0.9041], ["O", 0.3191, 0.1581, 0.9631], ["O", 0.1747, 0.8399, 0.6367], ["O", 0.0046, 0.8523, 0.7303], ["Sn", 0.6079, 0.419, 0.7677], ["O", 0.2788, 0.4427, 0.7829], ["O", 0.6764, 0.8282, 0.9652], ["Sn", 0.9961, 0.4505, 0.7089], ["O", 0.3205, 0.6505, 0.9625], ["O", 0.2596, 0.9677, 0.7708], ["O", 0.2148, 0.133, 0.8057], ["O", 0.5006, 0.4906, 0.8388], ["O", 0.8359, 0.6697, 0.9645], ["Sn", 0.6292, 0.1514, 0.717], ["O", 0.4363, 0.6301, 0.7], ["O", 0.5911, 0.7568, 0.8581], ["O", 0.3829, 0.9342, 0.88], ["O", 0.5674, 0.1868, 0.904], ["O", 0.5396, 0.2857, 0.8016], ["O", 0.167, 0.8403, 0.9658], ["O", 0.1771, 0.0004, 0.6832], ["O", 0.6256, 0.9831, 0.6919], ["O", 0.502, 0.9992, 0.9633], ["O", 0.8548, 0.803, 0.8475], ["Si", 0.937, 0.2467, 0.7722], ["O", 0.3261, 0.6561, 0.6369], ["Sn", 0.6526, 0.1445, 0.9377], ["Sn", 0.1296, 0.1494, 0.6622], ["Sn", 0.7818, 0.0139, 0.6618], ["O", 0.9981, 0.9886, 0.9662], ["O", 0.4853, 0.439, 0.7343], ["O", 0.705, 0.8821, 0.8029], ["O", 0.5061, 0.0123, 0.6356], ["Sn", 0.6636, 0.6977, 0.8211], ["O", 0.0166, 0.3857, 0.7501], ["Sn", 0.1623, 0.2814, 0.8115], ["O", 0.6786, 0.3161, 0.9621], ["O", 0.319, 0.6457, 0.8812], ["O", 0.0575, 0.8506, 0.9146]]}, "definitions": "The barrier for holes is the channel's valence edge less the insulator's, and that for electrons is the insulator's conduction edge less the channel's. By our own rule, the glass's valence edge passes over one filled level for every 20 anions, which in oxides usually puts it 0.2 to 0.7 eV under the highest, and with nitrogen can put it further. Its conduction edge passes over up to as many empty levels that are spread over fewer than ten atoms.", "run_times": ["r²SCAN and HSE06 on the channel's crystal (8 atoms): 8 s on 16 vCPUs (Intel Xeon).", "melt, quench and vibrations of the glass with PET-MAD, 6 runs (111 atoms): 1,186 to 2,713 s each on 4 vCPUs (AMD EPYC, Intel Xeon).", "r²SCAN relaxation of the glass in the DFT code, 6 runs (111 atoms): 157 to 743 s each on 16 vCPUs (AMD EPYC, Intel Xeon).", "levels of the glass in the DFT code, once with HSE06 and twice with dielectric-dependent PBE0, 6 runs (111 atoms): 330 to 728 s each on 16 vCPUs (AMD EPYC, Intel Xeon).", "melt and quench of the insulator on the channel with PET-MAD, 10 runs (282 atoms): 537 to 2,251 s each on 16 vCPUs (AMD EPYC, Intel Xeon).", "r²SCAN relaxation of the stack in the DFT code, 10 runs (378 atoms): 231 to 531 s each on 16 vCPUs (Intel Xeon)."]}